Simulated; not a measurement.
{"formula": "WMo7", "space_group": "R-3m", "property": "electric field gradients and quadrupole couplings", "method": {"name": "r²SCAN", "program": "dft", "known_error": "In our tests on 74 crystals, 83 quadrupole couplings of various elements lay typically 10% from the measured ones, and within 25% four times in five, though small ones can be far off."}, "notes": ["The gradients are for atoms at rest. Vzz is the tensor's principal value of largest size. A coupling is the size of eQVzz/h, for the isotope's tabulated quadrupole moment Q (Stone, IAEA, INDC(NDS)-0833, 2021). A site's number counts its element's sites in the structure's order.", "Spin–orbit coupling is left out, which can move the gradients at and beside W. In our tests it moved some heavy elements' by next to nothing, and Bi's in Bi₂Se₃ by over half.", "We haven't compared a gradient at W with measurement, so the known error doesn't cover it."], "caution": "Some of these results are doubtful; see the notes after them.", "structure": {"cell": {"a": 8.918, "c": 10.924}, "sites": [["W", "6c", 0, 0, 0.1252], ["Mo", "6c", 0, 0, 0.3751], ["Mo", "18h", 0.1665, 0.8335, 0.4583], ["Mo", "18h", 0.1666, 0.8334, 0.7083]], "relaxed_in": "r²SCAN", "starting_structure": "a calculated one from the Alexandria database"}, "values": {"sites": {"W": {"Vzz_1e21_V_per_m2": -1.85, "asymmetry": 0.0}, "Mo1": {"Vzz_1e21_V_per_m2": -0.76, "asymmetry": 0.0, "Vzz_axis": "along c (along its bonds to Mo and W)", "isotope": "95Mo", "quadrupole_coupling_size_MHz": 0.403, "highest_NQR_line_MHz": 0.121}, "Mo2": {"Vzz_1e21_V_per_m2": -0.97, "asymmetry": 0.46, "Vzz_axis": "at right angles to c", "isotope": "95Mo", "quadrupole_coupling_size_MHz": 0.515, "highest_NQR_line_MHz": 0.149}, "Mo3": {"Vzz_1e21_V_per_m2": -0.8, "asymmetry": 0.2, "Vzz_axis": "along its bonds to Mo and W", "isotope": "95Mo", "quadrupole_coupling_size_MHz": 0.427, "highest_NQR_line_MHz": 0.127}}}, "ground_state": {"method": "r²SCAN", "program": "dft", "energy_above_hull_meV_per_atom": 1, "magnetic_order": "none"}, "notes_on_the_results": {"notes": ["At Mo2, a coarser mesh of k-points changes the gradient by 11%.", "At Mo3, a coarser mesh of k-points changes the gradient by 10%.", "By Löwdin's projections, Mo1's d orbitals hold 5.24 electrons, and dxy + dx²−y² − (dxz + dyz)/2 − dz² is −0.01, with z along the axis of Vzz; Mo2's d orbitals hold 5.24 electrons, and dxy + dx²−y² − (dxz + dyz)/2 − dz² is −0.02, with z along the axis of Vzz; Mo3's d orbitals hold 5.23 electrons, and dxy + dx²−y² − (dxz + dyz)/2 − dz² is −0.02, with z along the axis of Vzz. These counts move charge from anions to cations, so they compare only between sites with like neighbours, and to about 0.03 electron. A positive imbalance makes Vzz more positive, but uneven p orbitals, which aren't counted, often outweigh it.", "At W, a coarser mesh of k-points may change the gradient by up to a quarter, or by 0.04 × 10²¹ V/m² where it is small."]}, "run_times": {"this_property": ["r²SCAN single point with electric field gradients, 2 runs (16 atoms): 10 s (500 k-points) and 13 s (686 k-points) on 16 vCPUs (AMD EPYC).", "r²SCAN single point (16 atoms, 500 k-points): 14 s on 16 vCPUs (AMD EPYC).", "Together these used 9.9 vCPU-minutes."]}}